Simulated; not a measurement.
{"material": "amorphous Si₃N₄", "defect": "Na in place of Si", "method": "These results are calculated by density functional theory, in the hybrid HSE06 unless a key names another functional. The film is modelled by 6 periodic cells, with no surface, which were chosen from 32 for a low energy, a wide gap and few dangling bonds. First learned NEP potentials quenched them from the melt at about 20 K/ps and a chosen density, with springs against gas molecules, and the learned PET-MAD-S 1.6 annealed those. r²SCAN then aged each by keeping whichever of over 100 local disturbances lowered it, and r²SCAN+rVV10 relaxed it to zero stress. Plain r²SCAN then relaxed its atoms once more. Each site is a random Si atom of a cell. The film only relaxes about the defect, and isn't melted or annealed with it, so an impurity that was there during growth may be bonded otherwise. Our plane-wave PAW DFT code relaxed each charge at fixed volume and spin, first in r²SCAN (500 eV) from distorted starts and from the neighbouring charges' structures, and then in HSE06 (450 eV) from the best of those, at Γ. Spin–orbit coupling and zero-point motion are left out. Charged cells have Kumagai and Oba's correction, and vertical levels that of Gake et al., both in our own code, with the film's dielectric constants from perturbation theory in r²SCAN, at Γ in one to three of its cells.", "known_error": "In our tests, mostly on vacancies, H and main-group guests in oxides and nitrides, a site's thermodynamic level in HSE06 moved by 0.05 eV in VASP at the same structures (root mean square), by 0.2 in a cell four times as large, and by 0.2 with 60% more starts, which moved a mean of six sites by 0.1. Most hardly moved, and a few by 1 eV or more. Those starts moved HSE06's vertical levels by 0.4 eV, and formation energies in both HSE06 and r²SCAN by 0.2, apart from two sites in Si₃N₄. Where we compared them, HSE06's gaps of such cells lay from about 1.5 eV under measured ones (SiO₂ and AlN) to about 1 over (Nb₂O₅), so whether a level near an edge is in a real film's gap isn't settled.", "check_against_measurements": "We found no measured level of an identified defect in an amorphous nitride. In HSE06, eleven vertical levels in amorphous oxides were 0.9 eV from measured absorption, photoemission and detrapping energies (root mean square), which misses our bar of 0.6, though an absorption also has the attraction that these leave out. The error in a change was 1.2 eV, against 2.1 for predicting none. HSE06's thermodynamic levels in two silicate glasses failed against redox potentials in melts: under 80% of pairs were in order, and changes were worse than predicting none. A melt compensates each charge and these cells don't, and the errors follow the defect's charge, by about 1 eV for each unit.", "definitions": "A level is the Fermi level at which two relaxed charges are equal in energy, whatever barrier lies between them. A vertical level keeps the atoms of its first charge, and has no attraction between electron and hole. Each method's edges are its own highest filled and lowest empty levels of the same cell with nothing added. They can be tail states, and they and the film's own traps can lie on the miscoordinated atoms that a fast quench leaves. U is the level at which a charge gains an electron less that at which it loses one. It is given only at sites where every carrier is on or beside the defect, and the spin on the Na changes in both steps with no bond between anions made or broken, so its mean needn't be the difference of the mean levels. A carrier counts as spread if under about half of it lies in a sphere of 15 atoms' volume. So small a cell can't hold a shallow, hydrogen-like state. A state with no unpaired electron is spin-restricted. Each method has its own state of each charge, which is the lowest that it found, except that one with a spread carrier has to be 0.7 eV lower to count, and one with a carrier trapped elsewhere 0.5 eV. Charges that weren't tried can be lower, as the film itself can trap further carriers. A bond is any contact within 0.45 Å of the covalent radii's sum that no third atom bridges at over 80°. Formation energies have the Fermi level at the method's own valence edge, and exchange atoms with bcc Na and Si. They leave out what the glass itself gained, where undoing the defect shows a gain. If the Na held all the change, its formal valence would be the charge plus 4. An atom's spin or share is that in its Voronoi cell.", "charges_tried": ["−1", "−2", "−3"], "site": "3 of 6", "place_angstrom": [0.2, 2.86, 1.2], "bonds_of_the_Si_that_was_there_in_r2scan": "N at 1.73, N at 1.77, N at 1.78, N at 1.79 Å", "the_host_cells_atoms_by_number_of_bonds_in_r2scan": {"N": {"2": 2, "3": 58, "4": 4}, "Si": {"4": 46, "5": 2}}, "structure_before_relaxing_made_from_the_r2scan_host": {"lattice_angstrom": [[10.363, -0.041, -0.136], [-0.044, 10.863, -0.003], [-0.137, -0.004, 10.615]], "positions_angstrom": {"N1": [3.04, 2.51, 8.43], "N2": [-0.09, 9.05, 1.24], "N3": [1.96, 9.87, 6.26], "N4": [-0.07, 11.38, 4.75], "N5": [0.28, 3.41, 8.57], "N6": [6.81, 1.57, 6.49], "N7": [0.49, 6.35, 8.91], "N8": [5.92, 7.85, 3.99], "N9": [4.31, 0.57, 6.84], "N10": [3.05, 3.86, 4.14], "N11": [4.93, 1.54, 4.39], "N12": [10.06, 4.34, 0.41], "N13": [9.51, 6.53, 1.94], "N14": [2.11, 1.58, 4.83], "N15": [7.26, 5.48, 0.38], "N16": [8.99, 7.84, 4.51], "N17": [4.69, 0.67, 9.92], "N18": [4.78, 9.0, 10.05], "N19": [0.64, 0.8, 7.42], "N20": [9.69, 5.72, 6.24], "N21": [2.15, 7.24, 5.91], "N22": [6.83, 2.34, 9.8], "N23": [4.6, 6.34, 0.4], "N24": [0.63, 3.12, 2.92], "N25": [9.13, 1.8, 0.97], "N26": [2.05, 4.66, 6.71], "N27": [8.69, 7.51, 9.84], "N28": [7.23, 5.23, 6.66], "N29": [8.1, 3.93, 2.38], "N30": [4.66, 8.51, 6.81], "N31": [4.69, 3.41, 6.43], "N32": [3.4, 6.92, 8.5], "N33": [0.88, 5.75, 4.14], "N34": [4.54, 5.79, 5.53], "N35": [4.69, 3.61, 0.44], "N36": [1.81, 2.39, 0.62], "N37": [10.05, 8.76, 7.19], "N38": [7.55, 8.2, 1.79], "N39": [2.55, 10.18, 0.77], "N40": [6.65, 3.65, 4.76], "N41": [8.69, -0.62, 2.88], "N42": [6.31, 1.79, 1.8], "N43": [3.6, 1.41, 2.37], "N44": [8.1, 1.71, 3.92], "N45": [7.56, 7.81, 6.54], "N46": [8.73, 0.95, 8.56], "N47": [0.87, 8.62, 3.64], "N48": [9.04, 2.95, 6.47], "N49": [3.75, 7.38, 2.89], "N50": [0.96, 0.48, 2.42], "N51": [7.62, 5.99, 4.08], "N52": [3.59, 9.48, 4.52], "N53": [2.67, 10.45, 8.66], "N54": [5.63, 10.14, 2.57], "N55": [8.56, 5.0, 8.76], "N56": [6.17, 7.05, 8.76], "N57": [2.23, 7.42, 0.35], "N58": [7.39, 10.55, 0.2], "N59": [5.56, 5.2, 2.7], "N60": [2.22, 4.71, 9.71], "N61": [8.18, 10.38, 5.86], "N62": [0.71, 9.08, 9.41], "N63": [2.53, 4.99, 1.76], "N64": [6.62, 9.94, 8.14], "Si65": [9.86, 1.98, 7.73], "Si66": [3.51, 10.14, 10.1], "Si67": [7.54, 6.21, 9.46], "Si68": [3.42, 2.16, 3.93], "Si69": [7.61, 0.29, 7.33], "Si70": [-0.07, 7.1, 3.56], "Si71": [3.61, 1.02, 8.36], "Si72": [1.25, 0.56, 5.87], "Si73": [4.93, 6.43, 3.76], "Si74": [6.28, 8.32, 7.52], "Si75": [5.98, 10.22, 9.72], "Si76": [1.0, 5.84, 5.91], "Si77": [5.22, 0.94, 2.8], "Si78": [3.81, 9.92, 6.21], "Si79": [7.52, 7.58, 3.44], "Si80": [2.05, 8.69, 4.9], "Si81": [8.7, 0.21, 4.36], "Si82": [7.75, 2.52, 5.39], "Si83": [1.98, 3.71, 8.28], "Si84": [2.07, 6.41, 9.5], "Si85": [8.74, 4.54, 7.14], "Si86": [10.15, 4.77, 9.37], "Si87": [2.92, 3.82, 0.46], "Si88": [9.01, 7.86, 0.9], "Si89": [2.27, 0.89, 1.43], "Si90": [0.0, 9.91, 2.71], "Si91": [6.99, 4.6, 3.44], "Si92": [5.61, 5.08, 0.93], "Si93": [0.8, 1.6, 3.7], "Si94": [5.21, 1.77, 6.05], "Si95": [1.71, 4.5, 3.22], "Si96": [7.26, 9.9, 1.81], "Si97": [1.07, 9.98, 7.97], "Si98": [3.63, 7.11, 6.8], "Si99": [5.88, 4.57, 6.0], "Si100": [3.42, 4.32, 5.73], "Si101": [7.94, 2.22, 2.23], "Si102": [5.66, 2.2, 0.15], "Si103": [3.22, 6.58, 1.46], "Si104": [8.75, 5.05, 1.27], "Si105": [8.83, 8.81, 6.04], "Si106": [4.71, 7.31, 9.63], "Si107": [1.38, 8.93, 0.37], "Si108": [10.0, 7.84, 8.69], "Si109": [8.15, 6.4, 5.68], "Si110": [8.03, 1.26, 10.16], "Si111": [4.7, 8.87, 3.36], "Na112": [0.2, 2.86, 1.2]}}, "gap_in_hse06_ev": 4.19, "gap_in_r2scan_ev": 3.3, "levels": [{"charges": "−1/−2", "above_valence_edge_in_hse06_ev": 1.41, "below_conduction_edge_in_hse06_ev": 2.78, "above_valence_edge_in_r2scan_ev": 0.6, "notes_on_hse06": ["Here a carrier lies mainly on the film's atoms beyond the defect's first neighbours at charge −2, in a trap that the film has anyway or that the defect made."]}, {"charges": "−2/−3", "above_valence_edge_in_hse06_ev": 1.86, "below_conduction_edge_in_hse06_ev": 2.32, "above_valence_edge_in_r2scan_ev": 1.35, "notes_on_hse06": ["Here a carrier lies mainly on the film's atoms beyond the defect's first neighbours at charge −2, in a trap that the film has anyway or that the defect made."]}], "states_in_hse06": [{"charge": "−1", "unpaired_electrons": 0, "carriers": "on or beside the defect", "lowest_of_the_charges_tried_at_fermi_levels": "below 1.41 eV", "formation_energy_in_r2scan_ev": 7.13, "correction_included_in_hse06_ev": 0.25, "bonds_of_the_added_Na": "N at 2.15, N at 2.21, N at 2.21, N at 2.34, N at 2.60 Å", "new_bonds_between_anions": ["N22–N25 at 1.64 Å"], "other_minima": [{"uncorrected_energy_over_this_in_hse06_ev": 0.02, "unpaired_electrons": 2, "carriers": "some trapped elsewhere in the film"}], "unpaired_electrons_tried_in_either_method": [0, 2], "starts": {"HSE06": 4, "r²SCAN": 17}, "largest_force_ev_per_angstrom": 0.031, "relaxed_positions_of_atoms_that_moved_over_0.15_angstrom": {"N1": [2.93, 2.49, 8.1], "N4": [-0.04, 11.27, 4.63], "N12": [10.08, 4.66, 0.38], "N22": [7.17, 2.36, 10.31], "N24": [0.68, 3.16, 3.09], "N25": [8.51, 1.94, 0.72], "N35": [4.85, 3.65, 0.39], "N36": [2.38, 2.22, 0.4], "N42": [6.2, 1.72, 1.93], "N43": [3.55, 1.26, 2.54], "N50": [0.89, 0.57, 2.28], "N58": [7.32, 10.39, 0.12], "Si77": [5.15, 0.85, 2.92], "Si101": [7.8, 2.25, 2.29], "Si102": [5.68, 2.16, 0.32], "Si110": [8.03, 0.9, 10.06], "Na112": [0.26, 2.64, 0.85]}}, {"charge": "−2", "unpaired_electrons": 1, "carriers": "some trapped elsewhere in the film", "lowest_of_the_charges_tried_at_fermi_levels": "above 1.41 eV and below 1.86 eV", "formation_energy_in_r2scan_ev": 7.73, "correction_included_in_hse06_ev": 1.03, "bonds_of_the_added_Na": "N at 2.12, N at 2.14, N at 2.17, N at 2.33, N at 2.71 Å", "atoms_with_most_spin": [{"atom": "N22", "spin": 0.6, "from_the_added_atom_angstrom": 4.0, "bonds": "Si at 1.68, Si at 1.70 Å"}, {"atom": "N25", "spin": 0.33, "from_the_added_atom_angstrom": 2.1, "bonds": "Si at 1.66, Si at 1.68, Na at 2.12 Å"}], "other_minima": [{"uncorrected_energy_over_this_in_hse06_ev": 0.55, "unpaired_electrons": 1, "carriers": "on or beside the defect"}], "unpaired_electrons_tried_in_either_method": [1], "starts": {"HSE06": 3, "r²SCAN": 10}, "largest_force_ev_per_angstrom": 0.025, "relaxed_positions_of_atoms_that_moved_over_0.15_angstrom": {"N1": [2.93, 2.49, 8.12], "N12": [10.07, 4.69, 0.37], "N13": [9.42, 6.59, 2.06], "N24": [0.7, 3.17, 3.12], "N25": [8.83, 1.64, 0.95], "N36": [2.38, 2.23, 0.42], "N43": [3.58, 1.27, 2.53], "Si110": [7.98, 1.09, 10.18], "Na112": [0.31, 2.71, 0.87]}}, {"charge": "−3", "unpaired_electrons": 0, "lowest_of_the_charges_tried_at_fermi_levels": "above 1.86 eV", "formation_energy_in_r2scan_ev": 9.08, "correction_included_in_hse06_ev": 1.98, "bonds_of_the_added_Na": "N at 2.10, N at 2.15, N at 2.17, N at 2.34, N at 2.73 Å", "unpaired_electrons_tried_in_either_method": [0], "starts": {"HSE06": 2, "r²SCAN": 8}, "largest_force_ev_per_angstrom": 0.007, "relaxed_positions_of_atoms_that_moved_over_0.15_angstrom": {"N1": [2.93, 2.48, 8.13], "N12": [10.07, 4.68, 0.36], "N13": [9.42, 6.59, 2.06], "N22": [6.69, 2.19, 9.69], "N24": [0.7, 3.16, 3.12], "N25": [8.85, 1.58, 0.97], "N36": [2.36, 2.23, 0.43], "N43": [3.59, 1.27, 2.53], "N58": [7.27, 10.45, 0.16], "Na112": [0.28, 2.68, 0.87]}}]}